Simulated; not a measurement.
{"formula": "Ca6MnN5", "space_group": "P6_3/mcm", "property": "shifts of the vibrations at Γ with pressure", "method": {"name": "harmonic modes at Γ, from force constants by displacements in r²SCAN, in cells with 2% less and more volume, with the shape and atoms relaxed, in the same magnetic order", "program": "The DFT code, with our own scripts for the modes and their slopes", "known_error": "We haven't tested a magnet's slopes against measurement, but in 14 insulators without moments, half of 62 measured slopes, all under 10 cm⁻¹ per GPa, were met within 0.4."}, "notes": ["A Grüneisen parameter is −d ln ν/d ln V, and a slope is that times the frequency over the bulk modulus, both at zero pressure and 0 K.", "In our tests, two codes' Grüneisen parameters differed by up to 0.15 for lines above 170 cm⁻¹, and mostly by up to 0.4 for those from 90 to 150, and none under 90 was compared. For a line near 90 cm⁻¹ that pressure softens fast, they were −5.9 and −4.4.", "Polar modes are taken at their transverse frequencies.", "The magnetic order lowers the symmetry, and so splits some lines. Their means are given.", "The remaining notes are on the crystal's structure and ground state.", "r²SCAN can choose the wrong magnetic order, or give one to a crystal that really has none."], "caution": "The crystal's structure or ground state is in some doubt; see the notes after the results.", "structure": {"cell": {"a": 6.193, "c": 12.26}, "sites": [["Ca", "12k", 0.396, 0, 0.1189], ["Mn", "2a", 0, 0, 0.25], ["N", "4d", "1/3", "2/3", 0], ["N", "6g", 0.7142, 0, 0.25]], "relaxed_in": "r²SCAN", "starting_structure": "a calculated one from the Materials Project"}, "values": {"highest_mode_slope_cm-1_per_GPa": 6.2, "highest_mode_gruneisen_parameter": 0.68, "least_gruneisen_parameter_of_modes_from_50_cm-1": 0.21, "modes": [{"frequency_cm-1": 72, "symmetry": "E2u", "allowed_in": "neither Raman nor infrared", "gruneisen_parameter": 2.6, "slope_cm-1_per_GPa": 2.2, "kinetic_energy_and_motion": "Ca 89%"}, {"frequency_cm-1": 98, "symmetry": "E2g", "allowed_in": "Raman", "gruneisen_parameter": 0.8, "slope_cm-1_per_GPa": 0.9, "kinetic_energy_and_motion": "Ca 56%, Mn 25%, N 18%"}, {"frequency_cm-1": 115, "symmetry": "A2u", "allowed_in": "infrared", "gruneisen_parameter": 0.8, "slope_cm-1_per_GPa": 1.0, "kinetic_energy_and_motion": "Ca 76%, Mn 23%"}, {"frequency_cm-1": 122, "symmetry": "E1g", "allowed_in": "Raman", "gruneisen_parameter": 1.1, "slope_cm-1_per_GPa": 1.7, "kinetic_energy_and_motion": "Ca 95%"}, {"frequency_cm-1": 150, "symmetry": "B2g", "allowed_in": "neither Raman nor infrared", "gruneisen_parameter": 1.5, "slope_cm-1_per_GPa": 2.6, "kinetic_energy_and_motion": "Ca 88%"}, {"frequency_cm-1": 159, "symmetry": "E2u", "allowed_in": "neither Raman nor infrared", "gruneisen_parameter": 2.0, "slope_cm-1_per_GPa": 3.9, "kinetic_energy_and_motion": "Ca 99%"}, {"frequency_cm-1": 165, "symmetry": "B1u", "allowed_in": "neither Raman nor infrared", "gruneisen_parameter": 1.7, "slope_cm-1_per_GPa": 3.4, "kinetic_energy_and_motion": "Ca 99%"}, {"frequency_cm-1": 169, "symmetry": "B2g", "allowed_in": "neither Raman nor infrared", "gruneisen_parameter": 0.7, "slope_cm-1_per_GPa": 1.4, "kinetic_energy_and_motion": "Mn 52%, Ca 37%; shifts MnN₃ groups"}, {"frequency_cm-1": 179, "symmetry": "E1u", "allowed_in": "infrared", "gruneisen_parameter": 1.63, "slope_cm-1_per_GPa": 3.5, "kinetic_energy_and_motion": "Ca 41%, Mn 35%, N 23%; shifts MnN₃ groups"}, {"frequency_cm-1": 186, "symmetry": "A1g", "allowed_in": "Raman", "gruneisen_parameter": 1.69, "slope_cm-1_per_GPa": 3.8, "kinetic_energy_and_motion": "Ca 100%"}, {"frequency_cm-1": 188, "symmetry": "E1g", "allowed_in": "Raman", "gruneisen_parameter": 1.58, "slope_cm-1_per_GPa": 3.5, "kinetic_energy_and_motion": "Ca 99%"}, {"frequency_cm-1": 191, "symmetry": "E2g", "allowed_in": "Raman", "gruneisen_parameter": 1.88, "slope_cm-1_per_GPa": 4.3, "kinetic_energy_and_motion": "Ca 57%, Mn 24%, N 18%"}, {"frequency_cm-1": 207, "symmetry": "B1u", "allowed_in": "neither Raman nor infrared", "gruneisen_parameter": 1.14, "slope_cm-1_per_GPa": 2.8, "kinetic_energy_and_motion": "Ca 86%"}, {"frequency_cm-1": 215, "symmetry": "A2g", "allowed_in": "neither Raman nor infrared", "gruneisen_parameter": 2.52, "slope_cm-1_per_GPa": 6.5, "kinetic_energy_and_motion": "N 63%, Ca 37%; turns MnN₃ groups"}, {"frequency_cm-1": 217, "symmetry": "E1u", "allowed_in": "infrared", "gruneisen_parameter": 1.8, "slope_cm-1_per_GPa": 4.7, "kinetic_energy_and_motion": "Ca 91%"}, {"frequency_cm-1": 217, "symmetry": "E1g", "allowed_in": "Raman", "gruneisen_parameter": 2.95, "slope_cm-1_per_GPa": 7.7, "kinetic_energy_and_motion": "N 82%, Ca 18%; turns MnN₃ groups"}, {"frequency_cm-1": 221, "symmetry": "E2g", "allowed_in": "Raman", "gruneisen_parameter": 1.3, "slope_cm-1_per_GPa": 3.4, "kinetic_energy_and_motion": "Ca 93%"}, {"frequency_cm-1": 221, "symmetry": "E2u", "allowed_in": "neither Raman nor infrared", "gruneisen_parameter": 3.3, "slope_cm-1_per_GPa": 8.7, "kinetic_energy_and_motion": "N 73%, Ca 27%; turns MnN₃ groups"}, {"frequency_cm-1": 231, "symmetry": "A2u", "allowed_in": "infrared", "gruneisen_parameter": 1.74, "slope_cm-1_per_GPa": 4.8, "kinetic_energy_and_motion": "Mn 47%, Ca 43%"}, {"frequency_cm-1": 234, "symmetry": "B2u", "allowed_in": "neither Raman nor infrared", "gruneisen_parameter": 2.72, "slope_cm-1_per_GPa": 7.6, "kinetic_energy_and_motion": "N 78%, Ca 22%; turns MnN₃ groups"}, {"frequency_cm-1": 246, "symmetry": "A2u", "allowed_in": "infrared", "gruneisen_parameter": 1.82, "slope_cm-1_per_GPa": 5.3, "kinetic_energy_and_motion": "N 74%, Mn 15%; bends MnN₃ groups"}, {"frequency_cm-1": 251, "symmetry": "E2u", "allowed_in": "neither Raman nor infrared", "gruneisen_parameter": 0.56, "slope_cm-1_per_GPa": 1.7, "kinetic_energy_and_motion": "Ca 76%, N 24%"}, {"frequency_cm-1": 260, "symmetry": "B1g", "allowed_in": "neither Raman nor infrared", "gruneisen_parameter": 0.21, "slope_cm-1_per_GPa": 0.7, "kinetic_energy_and_motion": "Ca 92%"}, {"frequency_cm-1": 264, "symmetry": "E1u", "allowed_in": "infrared", "gruneisen_parameter": 1.61, "slope_cm-1_per_GPa": 5.0, "kinetic_energy_and_motion": "Ca 85%"}, {"frequency_cm-1": 267, "symmetry": "E1g", "allowed_in": "Raman", "gruneisen_parameter": 0.95, "slope_cm-1_per_GPa": 3.0, "kinetic_energy_and_motion": "Ca 87%"}, {"frequency_cm-1": 280, "symmetry": "B2g", "allowed_in": "neither Raman nor infrared", "gruneisen_parameter": 0.89, "slope_cm-1_per_GPa": 3.0, "kinetic_energy_and_motion": "N 59%, Mn 27%; bends MnN₃ groups"}, {"frequency_cm-1": 284, "symmetry": "E2g", "allowed_in": "Raman", "gruneisen_parameter": 1.72, "slope_cm-1_per_GPa": 5.8, "kinetic_energy_and_motion": "Ca 82%, N 17%"}, {"frequency_cm-1": 305, "symmetry": "A1u", "allowed_in": "neither Raman nor infrared", "gruneisen_parameter": 0.79, "slope_cm-1_per_GPa": 2.9, "kinetic_energy_and_motion": "Ca 100%"}, {"frequency_cm-1": 310, "symmetry": "A2g", "allowed_in": "neither Raman nor infrared", "gruneisen_parameter": 0.42, "slope_cm-1_per_GPa": 1.6, "kinetic_energy_and_motion": "Ca 56%, N 44%"}, {"frequency_cm-1": 336, "symmetry": "A1g", "allowed_in": "Raman", "gruneisen_parameter": 0.99, "slope_cm-1_per_GPa": 4.0, "kinetic_energy_and_motion": "Ca 100%"}, {"frequency_cm-1": 339, "symmetry": "B2u", "allowed_in": "neither Raman nor infrared", "gruneisen_parameter": 0.55, "slope_cm-1_per_GPa": 2.2, "kinetic_energy_and_motion": "Ca 78%, N 22%"}, {"frequency_cm-1": 346, "symmetry": "B2g", "allowed_in": "neither Raman nor infrared", "gruneisen_parameter": 1.54, "slope_cm-1_per_GPa": 6.4, "kinetic_energy_and_motion": "Ca 61%, N 30%"}, {"frequency_cm-1": 351, "symmetry": "E1u", "allowed_in": "infrared", "gruneisen_parameter": 1.03, "slope_cm-1_per_GPa": 4.3, "kinetic_energy_and_motion": "N 86%"}, {"frequency_cm-1": 356, "symmetry": "E2g", "allowed_in": "Raman", "gruneisen_parameter": 0.38, "slope_cm-1_per_GPa": 1.6, "kinetic_energy_and_motion": "N 81%; bends MnN₃ groups"}, {"frequency_cm-1": 370, "symmetry": "B1g", "allowed_in": "neither Raman nor infrared", "gruneisen_parameter": 1.69, "slope_cm-1_per_GPa": 7.5, "kinetic_energy_and_motion": "N 92%"}, {"frequency_cm-1": 370, "symmetry": "E2u", "allowed_in": "neither Raman nor infrared", "gruneisen_parameter": 1.36, "slope_cm-1_per_GPa": 6.0, "kinetic_energy_and_motion": "N 90%"}, {"frequency_cm-1": 371, "symmetry": "A2g", "allowed_in": "neither Raman nor infrared", "gruneisen_parameter": 1.66, "slope_cm-1_per_GPa": 7.3, "kinetic_energy_and_motion": "N 93%"}, {"frequency_cm-1": 397, "symmetry": "E1u", "allowed_in": "infrared", "gruneisen_parameter": 0.81, "slope_cm-1_per_GPa": 3.8, "kinetic_energy_and_motion": "N 82%"}, {"frequency_cm-1": 439, "symmetry": "E1g", "allowed_in": "Raman", "gruneisen_parameter": 1.09, "slope_cm-1_per_GPa": 5.7, "kinetic_energy_and_motion": "N 99%"}, {"frequency_cm-1": 457, "symmetry": "E2g", "allowed_in": "Raman", "gruneisen_parameter": 1.04, "slope_cm-1_per_GPa": 5.7, "kinetic_energy_and_motion": "N 93%"}, {"frequency_cm-1": 479, "symmetry": "A2u", "allowed_in": "infrared", "gruneisen_parameter": 1.17, "slope_cm-1_per_GPa": 6.7, "kinetic_energy_and_motion": "N 96%"}, {"frequency_cm-1": 553, "symmetry": "B1u", "allowed_in": "neither Raman nor infrared", "gruneisen_parameter": 1.1, "slope_cm-1_per_GPa": 7.3, "kinetic_energy_and_motion": "N 85%"}, {"frequency_cm-1": 719, "symmetry": "E1u", "allowed_in": "infrared", "gruneisen_parameter": 0.78, "slope_cm-1_per_GPa": 6.7, "kinetic_energy_and_motion": "N 69%, Mn 31%; stretches Mn–N antisymmetrically"}, {"frequency_cm-1": 720, "symmetry": "E2g", "allowed_in": "Raman", "gruneisen_parameter": 0.78, "slope_cm-1_per_GPa": 6.7, "kinetic_energy_and_motion": "N 69%, Mn 30%; stretches Mn–N antisymmetrically"}, {"frequency_cm-1": 751, "symmetry": "B1u", "allowed_in": "neither Raman nor infrared", "gruneisen_parameter": 0.69, "slope_cm-1_per_GPa": 6.2, "kinetic_energy_and_motion": "N 100%; stretches Mn–N symmetrically"}, {"frequency_cm-1": 753, "symmetry": "A1g", "allowed_in": "Raman", "gruneisen_parameter": 0.68, "slope_cm-1_per_GPa": 6.2, "kinetic_energy_and_motion": "N 100%; stretches Mn–N symmetrically"}], "bulk_modulus_GPa": 84, "percent_change_of_axes_for_1_percent_of_volume": {"a": 0.33, "c": 0.34}}, "ground_state": {"method": "r²SCAN", "program": "dft", "energy_above_hull_meV_per_atom": 0, "magnetic_order": "antiferromagnetic"}, "notes_on_the_results": {"notes": ["A separate calculation of its harmonic spectrum, by frozen waves, found no imaginary mode at its own wavevectors.", "The remaining notes are on the crystal's structure and ground state.", "Without a U, the gap in r²SCAN of a compound with moments on an open d shell can be several times too narrow."]}, "run_times": {"this_property": ["r²SCAN relaxation in a fixed cell, 6 runs (48 atoms, 54 k-points, spin-polarised): from 46 s (2 steps) to 68 s (4 steps) on 16 vCPUs (AMD EPYC), summing to 5.5 min.", "r²SCAN finite-difference Γ-point phonons with their ground state, 3 runs (48 atoms, 45 k-points, spin-polarised): 14 to 25 min each on 16 vCPUs (AMD EPYC), summing to 54 min.", "Together these used 16 vCPU-hours."]}}